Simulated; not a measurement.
{"material": "amorphous Si₉₄H₆ at 2.192 g/cm³", "family": "covalent amorphous films", "design": {"base": "Si", "second": "H", "second_percent": 6, "third": null, "third_percent": 0, "fourth": null, "fourth_percent": 0, "packing": 95}, "nominal_atomic_percent": {"H": 6.0, "Si": 94.0}, "method": "One cell of this glass, which learned potentials quenched from the melt and DFT then relaxed. One cell's values scatter about the glass's. Springs hindered gas molecules from forming while it was hot, and where there is Si they also hinder any O from bonding to C or H. The density is an input. So fast a quench leaves far more dangling bonds than a real film has, and the composition may really crystallise or unmix. VASP then calculated the cells in r²SCAN+rVV10 at one k-point, without spin. A cell counts as relaxed if no force is over 0.15 eV/Å. A learned potential proposes how the ions follow a strain or a field, and directions in which it slides are pinned. That can leave one cell's modulus a fifth too high. The moduli are Voigt's averages, an upper bound. Neighbours are counted within 0.4 Å of the sum of their covalent radii but not across four-membered rings, and their means are over the atoms other than hydrogen. The mean bond length averages each kind of bond's median, and leaves out bonds to hydrogen. The formation energy is from the elements' crystals and molecules, whose runs had their own cutoff and k-meshes, with no correction. The electrons' responses are plain r²SCAN's. The spectrum is of independent electrons on a finer mesh, with the empty bands raised by HSE06's shift. The index is at 633 nm, from ε∞ in a finite field, with that spectrum's dispersion. A defect's absorption can pull a cell's index below √ε∞.", "check_against_measurements": {"summary": "Against measurements on deposited films, at their measured densities, this method's mean error, and its root-mean-square error in a change, were: Young's modulus 15% high and 31% (9 cases, and 4 with no value); index 31% high and 76% (10 cases, and 7 with no value); dielectric constant κ 4% low and 23% (13 cases, and 1 with no value). Over amorphous materials of all sorts, they were 1% high and 2% for 50 bond lengths, and 1% high and 13% for 53 coordination numbers. The index did no better than predicting no change. No formation energy or thermal conductivity was compared.", "properties": {"Young's modulus": {"bar": "missed, with an error in a change of 31%, against a bar of 22% and 143% for predicting no change", "least_change_taken_as_resolved": "37%"}, "dielectric constant κ": {"bar": "missed, with an error in a change of 23%, against a bar of 15% and 40% for predicting no change", "least_change_taken_as_resolved": "27%"}, "mean bond length": {"bar": "missed, with an error in a change of 2.7% among films, against a bar of 2% and 22% for predicting no change", "least_change_taken_as_resolved": "4%"}, "mean coordination number": {"bar": "missed, with an error in a change of 13% (15% among films), against a bar of 10% and 69% for predicting no change", "least_change_taken_as_resolved": "17%"}}, "failed": {"refractive index": "an error in a change of 76%, against a bar of 3.5% and 18% for predicting no change"}}, "atoms_in_the_cell": {"H": 6, "Si": 96}, "density_g_per_cm3": 2.192, "youngs_modulus_gpa": 112.402, "mean_coordination": 3.958, "mean_bond_length_angstrom": 2.371, "formation_energy_ev_per_atom": 0.266, "pressure_gpa": -1.405, "bulk_modulus_gpa": 69.113, "shear_modulus_gpa": 45.731, "hse06_gap_between_levels_at_gamma_ev": 0.434, "failures": ["It gave no response to a field. Its gap in r²SCAN is under 0.25 eV, which is too narrow for a finite field."], "structure_from_the_learned_potential": {"cubic_cell_side_angstrom": 12.697, "positions_angstrom": {"H": [[5.875, 10.457, 2.695], [12.695, 8.54, 3.663], [4.462, 12.614, 2.464], [4.71, 4.183, 0.584], [11.41, 0.364, 11.317], [12.219, 4.444, 8.701]], "Si": [[12.587, 0.733, 6.104], [10.056, 2.374, 8.769], [7.751, 10.956, 5.176], [2.645, 8.044, 1.328], [9.898, 5.75, 11.019], [8.326, 10.946, 1.014], [4.175, 11.726, 1.289], [3.108, 8.971, 8.26], [8.368, 9.358, 10.992], [6.207, 11.654, 0.132], [9.144, 8.839, 8.876], [10.393, 1.142, 6.772], [5.82, 1.774, 4.746], [3.686, 5.184, 4.779], [10.064, 7.947, 5.471], [8.943, 11.991, 7.03], [11.669, 9.612, 6.135], [5.976, 7.032, 9.497], [3.518, 0.324, 12.168], [7.989, 4.467, 11.56], [0.495, 7.236, 0.93], [2.564, 4.922, 7.918], [9.455, 11.394, 11.614], [11.989, 8.323, 11.91], [4.527, 2.296, 0.048], [9.742, 7.812, 12.136], [3.538, 6.217, 2.618], [6.638, 1.323, 0.644], [12.419, 5.524, 4.945], [3.716, 7.975, 11.924], [4.077, 6.81, 8.05], [8.904, 8.621, 1.465], [1.16, 1.959, 9.526], [0.998, 5.138, 0.063], [11.993, 3.331, 9.679], [10.794, 2.347, 2.669], [5.322, 4.828, 1.806], [1.19, 0.276, 7.933], [1.708, 4.526, 5.788], [3.553, 0.741, 7.643], [8.828, 0.852, 10.226], [6.113, 8.328, 11.52], [1.487, 5.999, 9.606], [4.714, 11.469, 10.909], [10.518, 6.866, 8.934], [6.884, 6.726, 4.537], [5.497, 7.608, 2.916], [10.655, 2.598, 0.354], [9.962, 7.332, 3.202], [5.374, 10.988, 5.47], [11.65, 4.339, 11.781], [2.965, 9.774, 10.578], [12.608, 7.712, 9.608], [6.846, 7.64, 0.966], [0.034, 11.123, 8.791], [2.882, 5.7, 11.395], [8.484, 12.042, 3.133], [0.731, 9.147, 7.804], [1.08, 2.348, 4.948], [12.249, 11.548, 4.745], [7.025, 8.535, 7.87], [7.412, 5.412, 1.018], [4.881, 9.758, 3.577], [4.116, 0.323, 5.325], [12.283, 7.194, 3.147], [8.815, 3.145, 3.53], [10.758, 12.616, 3.167], [7.855, 8.572, 5.657], [6.729, 4.351, 7.637], [1.408, 0.634, 11.402], [6.292, 4.743, 9.942], [12.567, 3.648, 3.473], [12.121, 0.871, 12.539], [10.511, 10.541, 7.98], [8.455, 5.465, 3.147], [4.731, 3.489, 3.62], [7.292, 1.395, 2.948], [3.213, 2.873, 8.896], [7.339, 0.398, 8.396], [1.71, 4.269, 2.082], [11.716, 10.595, 12.204], [6.99, 2.165, 6.779], [5.142, 10.074, 7.592], [0.923, 11.093, 10.924], [3.234, 2.485, 2.113], [8.461, 2.226, 12.085], [5.42, 5.881, 6.241], [9.119, 4.308, 7.374], [9.037, 2.689, 5.761], [1.208, 11.617, 3.033], [10.66, 6.001, 6.673], [2.441, 0.874, 3.683], [12.136, 11.852, 1.436], [2.901, 10.112, 2.392], [4.279, 3.799, 10.819], [5.224, 12.103, 8.732]]}}, "structure_relaxed_by_dft": {"cubic_cell_side_angstrom": 12.697, "positions_angstrom": {"H": [[5.903, 10.52, 2.714], [0.027, 8.554, 3.677], [4.444, 12.618, 2.497], [4.735, 4.189, 0.561], [11.417, 0.361, 11.319], [12.218, 4.481, 8.689]], "Si": [[12.586, 0.725, 6.097], [10.07, 2.369, 8.749], [7.73, 10.947, 5.176], [2.644, 8.046, 1.324], [9.9, 5.756, 11.026], [8.342, 10.964, 0.982], [4.157, 11.758, 1.295], [3.128, 8.972, 8.278], [8.376, 9.374, 10.959], [6.199, 11.649, 0.152], [9.178, 8.842, 8.856], [10.384, 1.118, 6.741], [5.802, 1.749, 4.766], [3.698, 5.193, 4.776], [10.06, 7.968, 5.456], [8.933, 11.971, 7.013], [11.682, 9.604, 6.107], [6.012, 7.003, 9.511], [3.493, 0.341, 12.17], [8.011, 4.452, 11.575], [0.485, 7.242, 0.941], [2.581, 4.921, 7.928], [9.49, 11.392, 11.575], [11.996, 8.332, 11.903], [4.511, 2.299, 0.055], [9.736, 7.821, 12.113], [3.524, 6.204, 2.593], [6.621, 1.324, 0.641], [12.408, 5.527, 4.947], [3.726, 7.97, 11.929], [4.096, 6.809, 8.109], [8.91, 8.63, 1.449], [1.162, 1.987, 9.505], [1.019, 5.14, 0.068], [11.997, 3.355, 9.667], [10.777, 2.339, 2.683], [5.307, 4.821, 1.809], [1.163, 0.274, 7.943], [1.71, 4.52, 5.799], [3.532, 0.722, 7.664], [8.826, 0.854, 10.226], [6.145, 8.296, 11.524], [1.413, 5.9, 9.637], [4.708, 11.487, 10.928], [10.54, 6.875, 8.933], [6.886, 6.708, 4.533], [5.486, 7.633, 2.927], [10.656, 2.61, 0.359], [9.959, 7.341, 3.187], [5.354, 10.992, 5.479], [11.665, 4.353, 11.783], [2.974, 9.777, 10.598], [12.634, 7.711, 9.607], [6.843, 7.644, 0.986], [0.036, 11.107, 8.786], [2.892, 5.687, 11.385], [8.466, 12.034, 3.127], [0.753, 9.135, 7.787], [1.063, 2.357, 4.947], [12.252, 11.542, 4.737], [7.026, 8.512, 7.881], [7.399, 5.411, 1.017], [4.892, 9.791, 3.562], [4.08, 0.312, 5.344], [12.287, 7.211, 3.162], [8.786, 3.145, 3.528], [10.742, 12.599, 3.159], [7.846, 8.557, 5.664], [6.747, 4.353, 7.647], [1.4, 0.659, 11.383], [6.317, 4.721, 9.955], [12.528, 3.65, 3.487], [12.13, 0.899, 12.539], [10.524, 10.538, 7.947], [8.465, 5.469, 3.128], [4.748, 3.481, 3.632], [7.266, 1.387, 2.948], [3.235, 2.863, 8.889], [7.328, 0.384, 8.39], [1.693, 4.267, 2.102], [11.748, 10.597, 12.206], [6.984, 2.152, 6.786], [5.148, 10.063, 7.604], [0.943, 11.109, 10.911], [3.216, 2.479, 2.124], [8.466, 2.209, 12.104], [5.41, 5.881, 6.259], [9.119, 4.309, 7.346], [9.033, 2.67, 5.746], [1.2, 11.624, 3.02], [10.648, 6.031, 6.675], [2.423, 0.876, 3.692], [12.138, 11.875, 1.426], [2.899, 10.119, 2.381], [4.288, 3.783, 10.824], [5.22, 12.09, 8.744]]}}, "run_times": ["melt and quenches on learned NEPs in LAMMPS, and an anneal on PET-MAD-S 1.6, 6 runs (102 to 103 atoms): 4,016 to 4,955 s each on 4 vCPUs (AMD EPYC).", "r²SCAN+rVV10 relaxation in VASP, 6 runs (102 to 103 atoms): 247 to 619 s each on 16 vCPUs (AMD EPYC).", "r²SCAN response to a field in VASP, with no result, 3 runs: 35 to 88 s each on 16 vCPUs (AMD EPYC, Intel Xeon).", "r²SCAN+rVV10 elastic constants in VASP, 6 runs (102 to 103 atoms): 446 to 974 s each on 16 vCPUs (AMD EPYC, Intel Xeon).", "HSE06 levels in VASP, 4 runs (102 to 103 atoms): 62 to 459 s each on 16 vCPUs (AMD EPYC).", "r²SCAN optical spectrum in VASP, 4 runs (102 to 103 atoms): 207 to 531 s each on 16 vCPUs (AMD EPYC, Intel Xeon).", "r²SCAN response to a field in VASP (103 atoms): 1,248 s on 16 vCPUs (AMD EPYC).", "r²SCAN+rVV10 force constants in VASP (103 atoms): 535 s on 16 vCPUs (AMD EPYC)."]}